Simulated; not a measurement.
{"formula": "MgCd(NO2)4·2H2O", "space_group": "C2/c", "property": "orbital make-up of the electronic states", "method": {"name": "r²SCAN, with Löwdin's projections of the states", "program": "our DFT code", "known_error": "In our tests on 61 crystals, our DFT code and VASP agreed within 0.05 eV on a centre and 1 point on a share nine times in ten, but another choice of orbitals often changes a share by 10 to 60% of itself, and typically moves a centre by 0.1 eV, or by 0.3 for an early metal's d and 0.7 for a metal's p."}, "notes": ["Our DFT code projects the states on free atoms' orbitals, made orthogonal by Löwdin's method, and our own script averages over energy, so counts and shares are approximate.", "A shell's centre is the mean energy of the middle 80% of its filled states, over all its element's atoms, and its marks are the means around their 10% and 90% points. Its count includes its share of the bonds, so a formally empty shell has one too.", "What a shell has below the lowest energy that is counted, as in the 2s bands of N, O and F, is left out, so its count can be short.", "In our tests against measurement (in arXiv:1505.05245 and arXiv:2007.11150), r²SCAN put the d states of Zn and Cd 1.6 to 3.2 eV too high.", "Energies are from the valence-band top, and states are counted down to −12 eV, or −17 for Cd 4d. A shell may have gaps between its marks, so its centre is a mean and needn't be a level. Weight in a distant band can pull a mark far out, and the centre too.", "The shares of the highest filled and the lowest empty state are means over any states that are degenerate with them. Those within 0.3 eV can differ, since a flatter band nearby can outweigh that state.", "The rest of the states lies in shells that aren't named, such as most elements' outer s, or in no orbital, as between the atoms. Most metals' empty p shells aren't projected on, so their neighbours' counts and shares take in part of that weight.", "The remaining notes are on the crystal's structure and ground state.", "The gap in r²SCAN is typically 20 to 30% too narrow, by our tests."], "structure": {"cell": {"a": 11.405, "b": 6.893, "c": 12.002, "beta": 91.63}, "sites": [["Mg", "4c", 0.25, 0.25, 0], ["Cd", "4e", 0, 0.0125, 0.25], ["N", "8f", 0.0093, 0.2825, 0.9205], ["N", "8f", 0.1781, 0.3133, 0.2283], ["H", "8f", 0.1813, 0.4014, 0.4323], ["H", "8f", 0.1801, 0.3962, 0.5609], ["O", "8f", 0.078, 0.2431, 0.6398], ["O", "8f", 0.0976, 0.1777, 0.9013], ["O", "8f", 0.1224, 0.2727, 0.3131], ["O", "8f", 0.1538, 0.2032, 0.1467], ["O", "8f", 0.2153, 0.4637, 0.4989]], "relaxed_in": "r²SCAN", "starting_structure": "a measured one from the Crystallography Open Database"}, "values": {"filled_shells": {"Cd 4d": {"electrons_per_atom": 10.0, "centre_eV": -6.58, "lower_mark_eV": -7.8, "upper_mark_eV": -5.7}, "N 2p": {"electrons_per_atom": 2.5, "centre_eV": -5.76, "lower_mark_eV": -7.7, "upper_mark_eV": -0.6}, "H 1s": {"electrons_per_atom": 0.4, "centre_eV": -7.46, "lower_mark_eV": -8.3, "upper_mark_eV": -4.9}, "O 2p": {"electrons_per_atom": 4.6, "centre_eV": -4.26, "lower_mark_eV": -8.6, "upper_mark_eV": -1.2}}, "shares_within_0.3_eV_of_the_valence_band_top_percent": {"O 2p": 58, "N 2p": 24, "Cd 4d": 2, "the rest": 17}, "shares_within_0.3_eV_of_the_conduction_band_bottom_percent": {"N 2p": 52, "O 2p": 45, "the rest": 3}, "shares_of_the_highest_filled_state_percent": {"O 2p": 57, "N 2p": 24, "Cd 4d": 1, "the rest": 18}, "shares_of_the_lowest_empty_state_percent": {"N 2p": 52, "O 2p": 44, "the rest": 3}}, "ground_state": {"method": "r²SCAN", "program": "our DFT code", "energy_above_hull_meV_per_atom": 99, "magnetic_order": "none"}, "run_times": {"this_property": ["Our DFT code, r²SCAN single point with density of states (40 atoms, 75 k-points, 500-point k-mesh for the density of states): 67 s on 16 vCPUs (AMD EPYC)."]}}